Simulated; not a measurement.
{"formula": "Ti2FePdSb2", "space_group": "I-42d", "property": "a calculation that gave no result", "of": {"calculation": "spin-polarised G₀W₀", "settings": {"start": "r²SCAN"}}, "method": {"name": "spin-polarised G₀W₀, for the crystal as relaxed in r²SCAN", "program": "VASP 6.6.1"}, "notes": ["The remaining notes are on the crystal's structure and ground state.", "r²SCAN's large moments can open a gap in a chalcogenide or pnictide of Fe, Co or Ni that is really a metal, as FeSe is, though a real gap may also be over twice as wide.", "r²SCAN can choose the wrong magnetic order, or give one to a crystal that really has none."], "structure": {"cell": {"a": 6.061, "c": 11.979}, "sites": [["Ti", "8d", 0.2342, 0.25, 0.125], ["Fe", "4a", 0, 0, 0], ["Pd", "4b", 0, 0, 0.5], ["Sb", "8d", 0.7635, 0.25, 0.125]], "relaxed_in": "r²SCAN", "starting_structure": "a calculated one from the Open Quantum Materials Database"}, "ground_state": {"method": "r²SCAN", "program": "our DFT code", "energy_above_hull_meV_per_atom": 0, "magnetic_order": "ferrimagnetic"}, "notes_on_the_results": {"notes": ["In the starting functional the electrons settled in another magnetic state."]}, "run_times": {"this_calculation": ["VASP, G₀W₀@r²SCAN quasiparticle energies with their ground state (12 atoms, 4 k-points, 608 bands, 100 eV screening cutoff, spin-polarised): 7.5 min on 16 vCPUs (Intel Xeon)."]}}